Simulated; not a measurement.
{"film": "amorphous In–Zn oxide (In:Zn = 2:1)", "defect": "an oxygen vacancy", "series": "Oxygen vacancies in amorphous In–Zn oxide (In:Zn = 2:1), from site to site", "method": "Plane-wave PAW DFT in our DFT code, at the one k-point (¼, ¼, ¼) and at the film's own fixed lattice. r²SCAN found the structures, with the middle of a smooth cutoff at 330 eV in the searches and then at 540 eV. HSE06, DD-PBE0 and HISS are single points at those structures, at 510 eV. DD-PBE0 has 1/ε∞ = 0.246 of exact exchange, by the film's calculated ε∞, and HISS is a double range-separated hybrid. An even number of electrons was relaxed without spin, and then tested for a lower magnetic state in r²SCAN, but in the hybrids only at saddles with a narrow gap. \"HSE06, relaxed\" is no single point, but has each structure converged again in HSE06. At each charge DFT relaxed starting structures about the site, and for a full shell that stayed there a learned potential proposed more. The lowest form at the site was taken, which needn't be the lowest in the cell. Where hops were searched, it then settled, step by step, into any lower minimum that it reaches with its electrons kept, either over less than 0.2 eV or, if that minimum is no hop away, by a way no higher than its lowest hop. Values are for the settled form unless they say otherwise. A vacancy lies at that O site of the perfect film which is left over when all O are matched to those by the least movement, so it can move while trapped electrons stay on some of the same metals. An ionised one often settles at another site, and its main level then includes that move. Annealing, which wasn't done, would let an ionised one find lower sites and the glass close up further about it, and so raise its levels. A formation energy has the Fermi level at the conduction edge, counts O from ½O₂ and H from ½H₂ at rest, and has Kumagai and Oba's correction for a charge's images. A level (q/q′) is the Fermi level at which those charges tie. Levels are counted from the same method's conduction edge in the perfect cell, with its atoms at rest, so a negative one is in the gap and a positive one in the band. That edge is at Γ, from a 2×2×2 mesh. Electrons that spread over more than a quarter of the atoms are the band's, and give no value. Atoms' shares and charges, lengths and harmonic wavenumbers are r²SCAN's. A free energy adds the ideal gas and three modes for each atom that comes or goes, and no other change in the film's vibrations or edges. To see whether the glass itself had relaxed, each full shell's form was undone, with any missing O put back in the best of up to 25 holes. A form one hop away wasn't, and may include such a gain. It's the end of one of the lowest few hops, and others may end lower. In, Ga and Zn count as bonded to O within 2.65, 2.35 and 2.5 Å, and to H within 2.45, 2.2 and 2.25. A bond to O is broken or made if it passes that by 0.15 Å on both sides. Coordinates are in Å from the O, the vacant site, the H or the middle of two H.", "film's_making": "The film is modelled by 8 cubic, periodic and stoichiometric cells of 168 atoms, with no surface and no hydrogen of their own. A learned potential cooled each from a melt, at 30 K/ps from 1,900 to 700 K, at no pressure. Most compositions were cooled more slowly, but those like this one then tend to crystallise. r²SCAN relaxed the cells to zero pressure, though a cube keeps a shear stress of about 1 GPa, and aged them: it put a vacancy (neutral, and +2) or a proton at each O, or a hydride beside each metal atom, relaxed, undid that and relaxed again, and kept any form that was over 0.04 eV lower with no O–O or metal–metal bond. A wider search can still find lower ones. A sputtered or ALD film isn't made so, and its structure may differ.", "known_errors": "At 34 sites r²SCAN's search was repeated with twice the effort and another seed. Of their 60 forms, 49 kept their energy within 0.05 eV. Seven came out lower, by up to 0.4 eV (about 30% of r²SCAN's gap), and four higher, by up to 0.75. Forms in five compositions were relaxed again in cells eight times as large, in r²SCAN at the lower cutoff and with no new search. Some bare vacancies then gave their electrons to the band, and fell by 0.4 to 1.5 eV (30% of r²SCAN's gap or more), so the small cell can hold forms that a film wouldn't. They were all three neutral ones whose filled level lay within 0.3 eV of the conduction edge, three of 13 from there to 0.7, and seven of nine at +1 within 0.6, but none of 13 deeper forms. With electrons kept at the defect, 39 levels moved by 0.05 eV (root mean square; 4% of that gap), and 81 formation energies by 0.06, but 20 others, in which more than five atoms move over 0.5 Å, by 0.18 (15%). At the same structures, 16 r²SCAN levels differed in VASP by 0.04 eV, and 40 formation energies by 0.07 (root mean squares; 3 and 5% of the gap). From each method's conduction edge, 29 levels lay on average 0.57 eV higher in r²SCAN than in the RPA with G₀W₀'s edge, and 0.40 higher in HSE06 (19 and 14% of G₀W₀'s gap). DD-PBE0's and HISS's differed from the RPA's by 2 and 5% of it (root mean squares), though their gaps are 17% wider. Where the ionised vacancy barely stays at its site, how far it settles depends on the search. ", "lab_check": "We found no measured thermodynamic level or formation energy of this defect in an amorphous film, so those and their trends with composition are unchecked. In crystalline ZnO, each method makes the vacancy deep, with no stable +1 charge, as is observed. Its filled level's depth there was 32% (1.0 eV) less than its absorption peak's energy in HSE06, which misses our bar of 0.8 eV, and 9 to 11% less in DD-PBE0 and HISS. With no bar set, 53 neutral vacancies' filled levels in amorphous InGaZnO₄ were compared with the mean optical depths of states in two sorts of transistor, which were put down to vacancies only by comparison with DFT. On average HSE06's were 17 and 31% too shallow, DD-PBE0's 36 and 13% too deep, and HISS's within 15%. HSE06's gap of amorphous InGaZnO₄ is 21% under measured ones, and DD-PBE0's and HISS's are 8 to 9% over.", "cell": {"atoms": "In48 Zn24 O96", "side_Å": 13.01, "film's_density_g/cm³": 6.48}, "site": "cell 6, site 112 (In3), an O that was chosen at random, apart from its cell's others", "that_O_in_the_perfect_film": {"its_metals_(and_how_many_O_each_has)": "In at 2.02 Å (5 O), In at 2.07 Å (5 O), In at 2.07 Å (6 O)", "Bader_charge_e": -1.27, "electron's_potential_energy_over_the_mean_at_O_eV": 0.06, "atoms_within_3.5_Å_xyz": "O 0.00 0.00 0.00; In -1.48 -1.26 -0.55; In 1.34 -0.57 1.47; In 0.46 1.90 -0.70; O 2.10 1.34 0.85; O -1.58 2.45 -0.02; O -0.24 -2.14 -2.00; O 0.92 -2.76 0.99; O -2.69 0.01 -1.68; O -1.95 -2.27 1.23; O 0.23 -0.57 3.28; O -0.69 2.33 -2.51; Zn 0.93 -3.26 -0.85"}, "cell's_gap_eV": {"r²SCAN": 0.78, "HSE06": 1.84, "DD-PBE0": 2.48, "HISS": 2.74, "HSE06, relaxed": 1.9}, "calculated_static_permittivity_in_the_correction": 14.2, "charges": [{"charge": "+2", "starting_structures": "26, of which 3 went to another place or bonding", "has_settled_at_another_O_site": {"its_metals_(and_how_many_O_each_has)": "Zn at 2.01 Å (4 O), In at 2.06 Å (4 O), In at 2.15 Å (5 O)", "Bader_charge_e": -1.25, "electron's_potential_energy_over_the_mean_at_O_eV": 0.23}, "from_the_chosen_site_Å": 4.63, "film's_change": {"furthest_move": "O by 3.04 Å", "move_over_0.5_Å": "2 O and 2 In", "bonds_broken": "3 In–O and 3 Zn–O", "bonds_made": "5 In–O and 2 Zn–O"}, "atoms_within_3.5_Å_xyz": "Zn -1.46 -0.78 -1.57; O 0.09 0.77 -2.31; O -1.33 -2.13 -0.07; In 1.78 -1.89 0.87; Zn 0.65 2.34 -1.41; O 0.37 -1.51 2.47; O -2.20 1.98 -0.39; O 1.66 -2.37 -1.22; O 1.73 2.64 0.13; In -2.09 1.82 1.58; In 1.38 -0.84 -2.82; O 3.12 -0.29 0.85", "formation_energy_eV": {"r²SCAN": 1.62, "HSE06": 1.74, "DD-PBE0": 2.32, "HISS": 2.77, "HSE06, relaxed": 1.78}, "of_which_the_images'_correction_in_r²SCAN_eV": 0.36, "formation_energy_at_the_chosen_site,_before_it_settles_eV": {"r²SCAN": 2.88, "HSE06": 3.11, "DD-PBE0": 3.7, "HISS": 4.39, "HSE06, relaxed": 3.15}}, {"charge": "+1", "starting_structures": "3, of which 2 gave electrons to the conduction band", "trapped_electrons": {"of_the_highest_filled_level": "In with 4 O has 20% (and gains 0.41 e), In with 4 O has 8% (and gains 0.17 e)", "closest_of_those_metals": "In–In at 3.43 Å, against 3.54 in the perfect film"}, "film's_change": {"furthest_move": "O by 0.40 Å"}, "trapped_electrons'_Kohn–Sham_level_eV": {"r²SCAN": -0.34, "HSE06": -0.78, "DD-PBE0": -1.39, "HISS": -1.27}, "formation_energy_eV": {"r²SCAN": 3.19, "HSE06": 3.21, "DD-PBE0": 3.51, "HISS": 4.05}, "of_which_the_images'_correction_in_r²SCAN_eV": 0.11}, {"charge": "0", "starting_structures": "24", "trapped_electrons": {"of_the_highest_filled_level": "In with 4 O has 19% (and gains 0.69 e), In with 4 O has 9% (and gains 0.30 e), In with 5 O has 6% (and gains 0.20 e)", "closest_of_those_metals": "In–In at 3.07 Å, against 3.54 in the perfect film"}, "film's_change": {"furthest_move": "In by 0.39 Å"}, "atoms_within_3.5_Å_xyz": "In -1.20 -1.03 -0.43; In 1.22 -0.67 1.43; In 0.43 1.88 -0.75; O 1.86 1.25 0.76; O -1.55 2.32 0.01; O -0.16 -2.06 -1.96; O -2.61 0.02 -1.64; O 0.94 -2.84 0.99; O -1.90 -2.23 1.23; O 0.19 -0.58 3.27", "trapped_electrons'_Kohn–Sham_level_eV": {"r²SCAN": -0.35, "HSE06": -0.83, "DD-PBE0": -1.44, "HISS": -1.29, "HSE06, relaxed": -0.92}, "formation_energy_eV": {"r²SCAN": 3.14, "HSE06": 2.95, "DD-PBE0": 2.96, "HISS": 3.45, "HSE06, relaxed": 2.95}}], "level_(+2/0)_from_the_conduction_edge_eV": {"r²SCAN": 0.76, "HSE06": 0.61, "DD-PBE0": 0.32, "HISS": 0.34, "HSE06, relaxed": 0.58}, "stable_charge_at_the_conduction_edge,_before_any_hop": {"r²SCAN": "+2", "HSE06": "+2", "DD-PBE0": "+2", "HISS": "+2", "HSE06, relaxed": "+2"}, "those_methods_agree_on_it": true, "levels_with_every_charge_at_the_chosen_site_eV": {"(+2/0)": {"r²SCAN": 0.13, "HSE06": -0.08, "DD-PBE0": -0.37, "HISS": -0.47, "HSE06, relaxed": -0.1}, "(+2/+1)": {"r²SCAN": 0.31, "HSE06": 0.09, "DD-PBE0": -0.19, "HISS": -0.34}, "(+1/0)": {"r²SCAN": -0.05, "HSE06": -0.26, "DD-PBE0": -0.55, "HISS": -0.6}}, "correlation_energy_U_there,_the_second_electron's_level_less_the_first's_eV": {"r²SCAN": -0.36, "HSE06": -0.35, "DD-PBE0": -0.36, "HISS": -0.26}, "notes": ["At charge +2, it settled further once its search was pooled with another in this cell.", "At charge +1, in r²SCAN and relaxed HSE06, the highest filled level lies over the conduction edge or within 0.6 eV of it, so in a larger cell the band may take its electrons.", "At charge +1, relaxing in HSE06 led to another structure, with a move of 0.7 Å, so that has no value."], "note_on_the_runs": "A run of rough relaxations has up to four, with the time of all and the steps of the longest.", "run_times": ["rough r²SCAN relaxations of a search, in our DFT code, 24 runs (167 to 168 atoms): 49 to 2,149 s each on 4 vCPUs (AMD EPYC, AMD EPYC 9755, Intel Xeon).", "relaxations with a learned potential, and not DFT, 2 runs (167 atoms): 6 to 7 s each on one shared H100.", "rough r²SCAN relaxations of a search, in our DFT code, 10 runs (167 to 168 atoms): 103 to 682 s each on 8 vCPUs (AMD EPYC).", "r²SCAN relaxation and single point, in our DFT code, 5 runs (167 to 168 atoms): 157 to 424 s each on 8 vCPUs (AMD EPYC, AMD EPYC 9755).", "single points in HSE06, DD-PBE0, HISS, with the search for lower states, in our DFT code (167 atoms): 38 s on one H100.", "HSE06 relaxation and single point, in our DFT code (167 atoms): 28 s on one H100.", "single points in HSE06, DD-PBE0, HISS, with the search for lower states, in our DFT code, 4 runs (167 to 168 atoms): 38 to 121 s each on one H200.", "HSE06 relaxation and single point, in our DFT code, 4 runs (167 to 168 atoms): 20 to 41 s each on one H200.", "the molecule O₂ in each method, in our DFT code (2 atoms): 246 s on 8 vCPUs (AMD EPYC).", "r²SCAN force constants by finite differences, in our DFT code (168 atoms): 243 s on 8 vCPUs (AMD EPYC).", "single points in r²SCAN, HSE06, DD-PBE0, HISS, with the search for lower states, in our DFT code (168 atoms): 130 s on one H200.", "single points in HSE06, with the search for lower states, in our DFT code (168 atoms): 42 s on one H100."]}